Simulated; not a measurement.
{"step": "SiBrCl* → SiBr* + Cl*", "face": "hexagonal MoSi₂(10-11)", "about": "Part of a network of reactions for the thermal atomic layer deposition of MoSi2 on itself. The slab was cut from the crystal at rev-vdW-DF2's lattice (a = 4.612, c = 6.600 Å), and is 6.8 Å thick, with its lowest 45% of atoms held and Si outermost. In rev-vdW-DF2 it had the lowest surface energy, by only 0.7%, of 24 endings of 6 low-index faces that aren't polar, each in its smallest cell, at chemical potentials midway between those of the film's equilibria with its two neighbouring solids. In rev-vdW-DF2's tests of this slab with Cl, CO and an adatom, a finer k-mesh than the energies' moved an energy of adsorption by up to 0.02 eV (1.5%), a wider cell (where the site was the same) by 0.02 eV (1.3%), and more held layers by 0.03 eV (2.0%), where the percentages are of those energies' mean size. The solid MoSi2 of a cycle's reactions is the usual form, against which this one's static energy is +0.028 eV an atom in rev-vdW-DF2. The film is taken to be this form of the crystal, though it may grow in another, or be amorphous.", "method": "Plane-wave PAW DFT in our DFT code. rev-vdW-DF2 made the structures and vibrations, from starts that learned potentials proposed, and r²SCAN+rVV10, optB88-vdW and RPBE are single points on those structures. optB88-vdW is close kin to rev-vdW-DF2, so their agreement shows little, and RPBE has no dispersion, so it binds large fragments too weakly. A star marks what is adsorbed. Each fragment is alone in its cell on a clean face, where a film that grows is crowded and rough. Energies are electronic, with no zero-point energy unless they say so. The slab is Mo18Si42, with its lowest 27 atoms held, in a cell of 1.07 nm² by 22.5 Å, with a dipole correction. Its k-mesh is 2×2 shifted for structures and 3×3 for energies, which are extrapolated from a Gaussian smearing of 0.2 eV. Each energy had a search for lower electronic states. rev-vdW-DF2's also tested for a magnet, and the other methods have spin only where it found one. Wavenumbers are with the slab held still, so by the reduced mass the stretch of a bond to one of its atoms is too low, by up to about half where that atom is much the lighter. Reactants and products are each at their lowest found, and apart, from runs that aren't among those timed here. Atoms count as bonded within 1.22 times the sum of their covalent radii plus 0.1 Å, and hollows of different stacking aren't told apart.", "search": "The learned potential PET-MAD began 18 scans and 40 guesses with the bonds half made, and refined the lowest, which it also tried at 24 other places. Another learned potential climbed from 32 copies of the lowest tops. DFT tried 4 of the lowest paths, and a lower one may exist. Moves between sites and conformers are taken to be faster than the step. One calculator jumped between all these structures, which is the likely cause of any warning on its trajectory's energy.", "known_errors": ["Against 15 barriers of small molecules on Ru, Rh, Ir and NiAl, derived from measurements (three are those of functionals that match molecular beams, one of them RPBE), the mean absolute error was 0.41 eV (46% of the mean size) in rev-vdW-DF2, 0.50 (55%) in r²SCAN+rVV10, 0.35 (39%) in optB88-vdW and 0.16 (18%) in RPBE. On average rev-vdW-DF2 put the 7 from the gas 0.56 eV (77%) too low, the 5 splittings on the surface 0.29 eV (31%) too low and the 3 recombinations 0.28 eV (22%) too high. In rev-vdW-DF2, 29 differences between them of over 0.2 eV (0.87 on average) were 58% off, and 86% had the right sign. So rev-vdW-DF2 missed our pass mark (0.2 eV and 25%, with differences under 50% off and 85% right in sign). RPBE met it. Trends between faces are barely tested. No measured case had a halogen, a precursor or a large ligand, or was on Mo or a silicide.", "A random 162 steps were searched again on PET-MAD alone, about three times as hard and from another seed. In rev-vdW-DF2 its top was over 0.1 eV lower (about 14% of a typical barrier) in 24, and that much higher in 11. Only 10 of the lower ones were converged saddles that lead to the products, and those were at most 0.5 eV lower.", "As a test of the program alone, VASP made r²SCAN+rVV10 single points on the same structures for 1099 steps of smaller fragments without spin. Its barriers differed from our DFT code's by a mean 0.004 eV (0.6% of their mean size), and by at most 0.03."], "outcome": "The top is a saddle that was converged on DFT's forces, with a negative curvature along its mode. DFT relaxations from its two sides gave the structures before and after it. Those could stop at 0.05 eV/Å, so either may be a shelf and no true minimum.", "top_above_the_reactants_eV": {"rev-vdW-DF2": 0.22, "r²SCAN+rVV10": 0.3, "optB88-vdW": 0.35, "RPBE": 0.27, "range": "0.13 eV, 46% of their mean size (0.13 eV without RPBE)"}, "reaction_energy_eV": {"rev-vdW-DF2": -0.48, "r²SCAN+rVV10": -0.59, "optB88-vdW": -0.37, "RPBE": -0.39, "range": "0.22 eV, 48% of their mean size (0.22 eV without RPBE)", "signs": "agree"}, "rates": {"about": "By transition-state theory, at kT/h over the highest in free energy of the top and the two sides, with no tunnelling, diffusion or count of equivalent paths. Where two fragments meet, a constant is per site, and is to be multiplied by both coverages. The adsorbate's atoms vibrate harmonically on a rigid slab, with imaginary modes and those under 50 cm⁻¹ raised to that, which understates the entropy of what is loosely bound.", "°C": [200, 300, 400], "forward": {"rev-vdW-DF2_zero_point_change_to_the_top_eV": -0.01, "rev-vdW-DF2_prefactor_over_the_top_at_300_°C_per_s": "1.4e+12", "log10_rate_constant_per_s": {"rev-vdW-DF2": [10.0, 10.4, 10.6], "r²SCAN+rVV10": [9.1, 9.7, 10.0], "optB88-vdW": [8.6, 9.2, 9.7], "RPBE": [9.4, 9.9, 10.2], "range": [1.4, 1.2, 0.9], "range_without_RPBE": [1.4, 1.2, 0.9]}}, "backward": {"rev-vdW-DF2_zero_point_change_to_the_top_eV": -0.01, "rev-vdW-DF2_prefactor_over_the_top_at_300_°C_per_s": "2.2e+12", "log10_rate_constant_per_s": {"rev-vdW-DF2": [5.0, 6.3, 7.2], "r²SCAN+rVV10": [3.0, 4.6, 5.8], "optB88-vdW": [4.7, 6.1, 7.0], "RPBE": [5.3, 6.6, 7.4], "range": [2.3, 2.0, 1.6], "range_without_RPBE": [2.0, 1.7, 1.4]}}}, "in_rev-vdW-DF2": {"apart": {"SiBrCl*": "Si to 1 Mo and 1 Si", "Cl*": "Cl to 1 Mo and 1 Si", "SiBr*": "Si to 2 Mo and 3 Si"}, "along_the_path": {"before": {"eV_against_the_top_on_the_structures_mesh": -0.11, "parting_Cl1–Si2_Å": 2.11, "bonded": "Si to 2 Mo and 3 Si; Br to 1 Si"}, "top": {"eV_against_the_top_on_the_structures_mesh": 0.0, "parting_Cl1–Si2_Å": 2.31, "bonded": "Cl to 1 Si; Si to 2 Mo and 3 Si"}, "after": {"eV_against_the_top_on_the_structures_mesh": -0.36, "parting_Cl1–Si2_Å": 3.58, "bonded": "Cl to 1 Si; Si to 2 Mo and 3 Si"}}, "at_the_top": {"bonds_to_the_slab_Å": {"Cl1–Si(s)": [2.49], "Si2–Mo(s)": [2.55, 2.56], "Si2–Si(s)": [2.65, 2.83, 2.93]}, "own_bonds_Å": {"Cl1–Si2": 2.31, "Si2–Br3": 2.31}, "bader_charge_e": -0.42, "bader_charges_e": {"Cl1": -0.66, "Si2": 0.83, "Br3": -0.59}, "work_function_eV": {"clean": 5.07, "with_it": 5.14}, "d_band_centre_of_the_bonded_atoms_when_clean_eV": -0.19, "largest_move_of_a_slab_atom_Å": 0.19, "wavenumbers_cm-1": "27i 45 99 110 128 170 224 300 396", "structure_Å": "Cl1 0.00 0.00 1.87; Si2 -1.63 -1.02 0.60; Br3 -2.41 -2.25 2.40; Si(s) 0.37 0.25 -0.58; Mo(s) -0.70 -2.05 -1.54; Mo(s) -2.12 0.76 -1.17; Si(s) -2.84 -3.38 -0.64; Si(s) -4.36 -0.59 -0.01"}}, "run_times": ["a search for a fragment's poses with the learned potential PET-MAD (63 atoms): 523 s on 16 vCPUs (Intel Xeon).", "a search for a step's saddles with the learned potential PET-MAD (63 atoms): 969 s on 16 vCPUs (Intel Xeon).", "rev-vdW-DF2 search for a saddle and its ends in our DFT code, with the learned potential PET-MAD choosing the steps, 2 runs (63 atoms): 233 to 526 s each on 16 vCPUs (AMD EPYC).", "rev-vdW-DF2 relaxation of a slab in our DFT code (60 atoms): 35 s on 16 vCPUs (Intel Xeon).", "rev-vdW-DF2 single point on a slab in our DFT code, with a search for lower electronic states, 3 runs (60 to 63 atoms): 17 to 308 s each on 16 vCPUs (AMD EPYC, Intel Xeon).", "r²SCAN+rVV10 single point on a slab in our DFT code, with a search for lower electronic states, 2 runs (60 to 63 atoms): 61 to 148 s each on 16 vCPUs (AMD EPYC, Intel Xeon).", "optB88-vdW single point on a slab in our DFT code, with a search for lower electronic states, 2 runs (60 to 63 atoms): 30 to 101 s each on 16 vCPUs (AMD EPYC, Intel Xeon).", "RPBE single point on a slab in our DFT code, with a search for lower electronic states, 2 runs (60 to 63 atoms): 18 to 34 s each on 16 vCPUs (AMD EPYC, Intel Xeon).", "searches for saddles and their ends with a learned potential, and not DFT (63 atoms): 30 s on one shared H100.", "rev-vdW-DF2 force constants of an adsorbate by finite differences in our DFT code (63 atoms): 259 s on 16 vCPUs (Intel Xeon)."]}